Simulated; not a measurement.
{"formula": "CuNb13O33", "space_group": "C2/m", "property": "dielectric response", "method": {"name": "r²SCAN perturbation theory, at 0 K", "program": "dft", "known_error": "In our tests against measurements, in r²SCAN, electronic permittivities over 5, in transition metals' compounds, were typically 16% too high (12 crystals)."}, "notes": ["In our tests on crystals that have gaps under 1.5 eV and no Pb or Bi, the electronic permittivity was up to 40% off.", "Our six compounds of Cu had electronic permittivities 15 to 38% too high.", "The indices and the reflectance, at normal incidence, hold well below the gap and above the vibrations, and the polarisability is by Clausius and Mossotti's relation. A single permittivity is a mean over directions, and the single index and the reflectance follow from the mean electronic permittivity. The principal indices are listed lowest first, and the birefringence is their spread.", "Tensors have x along a and y in the plane of a and b, and a Born tensor is that of the atom at its site's listed position, with a row for each direction of the field. An element's sites are numbered in the structure's order.", "The listed frequencies are harmonic, at Γ and transverse, with each degenerate set given once, and a negative one is imaginary. Stability away from Γ wasn't calculated.", "The remaining notes are on the crystal's structure and ground state.", "r²SCAN binds monovalent Cu in oxides too weakly against divalent Cu and the metal, by about 0.1 eV for each Cu atom in our test against measurement. So it makes Cu₂O unstable against CuO and Cu, though the real one is stable.", "r²SCAN puts Cu's and Ag's filled d levels too high, so such a compound's gap is typically 0.8 to 1.5 eV too narrow, and can close."], "caution": "Some of these results are doubtful; see the notes after them.", "values": {"static_permittivity": null, "electronic_permittivity": 5.14, "ionic_permittivity": null, "refractive_index": 2.27, "principal_refractive_indices": [2.211, 2.286, 2.305], "birefringence": 0.094, "reflectance_below_the_gap": 0.151, "electronic_polarisability_Å3_per_formula_unit": 92.5, "static_permittivity_tensor": null, "electronic_permittivity_tensor": [[4.89, 0, 0.01], [0, 5.23, 0], [0.01, 0, 5.31]], "born_charges_e": [{"site": "Cu", "mean": 0.46, "tensor": [[0.71, 0, 0.2], [0, 0.22, 0], [0.22, 0, 0.45]]}, {"site": "Nb1", "mean": 9.55, "tensor": [[8.78, 0, 0.15], [0, 11.11, 0], [-0.11, 0, 8.77]]}, {"site": "Nb2", "mean": 8.77, "tensor": [[8.26, 0, 0.03], [0, 10.09, 0], [-0.1, 0, 7.95]]}, {"site": "Nb3", "mean": 6.91, "tensor": [[5.88, 0, 0], [0, 6.94, 0], [0.98, 0, 7.92]]}, {"site": "Nb4", "mean": 6.55, "tensor": [[6.41, 0, -0.17], [0, 6.97, 0], [-1.71, 0, 6.28]]}, {"site": "Nb5", "mean": 7.68, "tensor": [[7.06, 0, 0.21], [0, 7.22, 0], [0.85, 0, 8.75]]}, {"site": "Nb6", "mean": 7.28, "tensor": [[6.84, 0, -0.2], [0, 7.1, 0], [0.57, 0, 7.91]]}, {"site": "Nb7", "mean": 6.11, "tensor": [[5.79, 0, -0.28], [0, 6.11, 0], [-0.76, 0, 6.43]]}, {"site": "O1", "mean": -3.82, "tensor": [[-1.4, 0, 0.02], [0, -8.74, 0], [0.05, 0, -1.33]]}, {"site": "O2", "mean": -2.65, "tensor": [[-5.2, 0, 1.5], [0, -0.95, 0], [1.56, 0, -1.81]]}, {"site": "O3", "mean": -3.11, "tensor": [[-2.15, 0, -2.01], [0, -1.21, 0], [-2.01, 0, -5.97]]}, {"site": "O4", "mean": -2.41, "tensor": [[-2.05, 0, 0.63], [0, -1.15, 0], [0.89, 0, -4.03]]}, {"site": "O5", "mean": -2.94, "tensor": [[-5.82, 0, 1.89], [0, -1.0, 0], [1.94, 0, -2.01]]}, {"site": "O6", "mean": -2.47, "tensor": [[-1.83, 0, -1.44], [0, -0.86, 0], [-1.38, 0, -4.72]]}, {"site": "O7", "mean": -3.12, "tensor": [[-1.59, 0, -1.64], [0, -1.32, 0], [-2.35, 0, -6.44]]}, {"site": "O8", "mean": -2.93, "tensor": [[-5.85, 0, 1.96], [0, -1.04, 0], [1.8, 0, -1.89]]}, {"site": "O9", "mean": -2.85, "tensor": [[-2.04, 0, -0.12], [0, -4.79, 0], [0.01, 0, -1.71]]}, {"site": "O10", "mean": -2.95, "tensor": [[-1.63, 0, -1.53], [0, -1.22, 0], [-1.98, 0, -5.99]]}, {"site": "O11", "mean": -2.64, "tensor": [[-4.82, 0, 1.73], [0, -1.15, 0], [2.68, 0, -1.95]]}, {"site": "O12", "mean": -3.12, "tensor": [[-2.48, 0, 0.29], [0, -5.56, 0], [0.11, 0, -1.31]]}, {"site": "O13", "mean": -2.52, "tensor": [[-1.4, 0, -1.24], [0, -1.02, 0], [-1.54, 0, -5.14]]}, {"site": "O14", "mean": -3.15, "tensor": [[-2.43, 0, 0.28], [0, -5.61, 0], [0.1, 0, -1.4]]}, {"site": "O15", "mean": -2.98, "tensor": [[-1.53, 0, -0.5], [0, -5.45, 0], [-0.18, 0, -1.97]]}, {"site": "O16", "mean": -2.99, "tensor": [[-2.08, 0, 0.39], [0, -5.39, 0], [0.35, 0, -1.51]]}, {"site": "O17", "mean": -3.58, "tensor": [[-1.37, 0, 0.05], [0, -8.03, 0], [0.1, 0, -1.33]]}], "infrared_active_frequencies_cm-1": [-131, -66, 58, 67, 78, 79, 80, 98, 102, 105, 109, 110, 122, 130, 139, 146, 153, 171, 180, 185, 186, 186, 194, 208, 215, 228, 236, 239, 243, 248, 259, 261, 262, 267, 268, 271, 278, 286, 291, 295, 300, 311, 316, 317, 336, 346, 352, 383, 417, 425, 435, 441, 458, 463, 465, 469, 493, 494, 541, 559, 601, 618, 638, 670, 693, 733, 769, 802, 883, 973, 992, 1001], "permittivity_that_each_adds": null, "other_optical_frequencies_cm-1": [-65, 57, 62, 70, 85, 93, 97, 119, 125, 131, 144, 155, 163, 166, 179, 185, 192, 201, 215, 220, 227, 237, 242, 242, 250, 257, 262, 263, 267, 268, 274, 280, 280, 284, 292, 293, 297, 301, 325, 334, 348, 354, 375, 402, 420, 443, 444, 452, 460, 473, 481, 491, 543, 547, 611, 631, 639, 667, 683, 758, 828, 897, 922, 986, 991, 1001], "highest_polar_longitudinal_frequency_cm-1": 1003}, "structure": {"cell": {"a": 22.619, "b": 3.811, "c": 15.502, "beta": 91.55}, "sites": [["Cu", "2a", 0, 0, 0], ["Nb", "2c", 0, 0, 0.5], ["Nb", "4i", 0.0694, 0, 0.7285], ["Nb", "4i", 0.088, 0, 0.1805], ["Nb", "4i", 0.1389, 0, 0.9665], ["Nb", "4i", 0.156, 0, 0.4082], ["Nb", "4i", 0.2242, 0, 0.6384], ["Nb", "4i", 0.2927, 0, 0.8726], ["O", "2d", 0, 0.5, 0.5], ["O", "4i", 0.0125, 0, 0.2116], ["O", "4i", 0.0345, 0, 0.6198], ["O", "4i", 0.0731, 0, 0.0486], ["O", "4i", 0.0825, 0, 0.4531], ["O", "4i", 0.102, 0, 0.8649], ["O", "4i", 0.129, 0, 0.2896], ["O", "4i", 0.1526, 0, 0.6931], ["O", "4i", 0.1821, 0, 0.113], ["O", "4i", 0.1959, 0, 0.5267], ["O", "4i", 0.2235, 0, 0.9307], ["O", "4i", 0.2512, 0, 0.3624], ["O", "4i", 0.2664, 0, 0.7637], ["O", "4i", 0.3201, 0, 0.5989], ["O", "4i", 0.3456, 0, 0.0028], ["O", "4i", 0.3884, 0, 0.8336], ["O", "4i", 0.4294, 0, 0.2536]], "relaxed_in": "r²SCAN", "starting_structure": "a measured one from the Crystallography Open Database"}, "ground_state": {"method": "r²SCAN", "program": "dft", "energy_above_hull_meV_per_atom": 3, "magnetic_order": "none"}, "notes_on_the_results": {"notes": ["The least direct gap is only 1.42 eV in r²SCAN, whose gaps are usually too narrow, so the electronic permittivity and the figures that follow from it may be too large. In our tests r²SCAN's ε∞ was 7% above measurement in GaAs, but 29% in Cu₂O, whose band edge has d states.", "The static permittivity is too unsure to count as a result. A vibration at Γ is imaginary, at 131i cm⁻¹, so in r²SCAN the crystal would distort, unless zero-point motion or heat holds it. The ions' response holds only at a minimum. Moving the atoms along the vibration at 131i cm⁻¹ would lower the space group to C2. From the electrons and the real vibrations alone, the static permittivity would be 44.5 along b, and from 42.2 to 51.7 in the plane of a and c, with a mean of 46.2.", "The lowest optical vibration's kinetic energy is 82% Nb and 18% O, and the highest one's 91% O.", "By site, the lowest vibration's kinetic energy is 80% Nb1.", "The structure's symmetry forbids piezoelectricity."]}, "run_times": {"this_property": ["r²SCAN DFPT Γ-point phonons, permittivity and Born charges with their ground state (47 atoms, 40 k-points, further k-points of its own for the field's response): 9.4 min on 16 vCPUs (AMD EPYC)."]}}